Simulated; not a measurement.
{"material": "amorphous Mo₆₃B₂₇Zr₁₀", "family": "amorphous metals", "design": {"base": "Mo", "second": "B", "second_percent": 27, "third": "Zr", "third_percent": 10, "fourth": null, "fourth_percent": 0}, "nominal_atomic_percent": {"B": 27.0, "Mo": 63.0, "Zr": 10.0}, "method": "The learned potential PET-MAD-S 1.6 cooled 6 melts of about 100 atoms (starting temperature 4000 to 4500 K) at 110 to 120 K/ps, with its pressure corrected to DFT's, to 45% of their starting temperature, and then to 300 K in a few ps. r²SCAN then relaxed each glass's atoms and volume at 0 K. So fast a quench leaves more disorder than a real glass has, and the composition may really crystallise or unmix. VASP then calculated the cells in r²SCAN at one k-point, without spin. A cell counts as relaxed if no force is over 0.15 eV/Å. A learned potential proposes how the ions follow a strain, and directions in which it slides are pinned. That can leave one cell's modulus a fifth too high. The moduli are Voigt's averages, an upper bound. Neighbours are counted within the mean of their solid-angle shells (but within 0.4 Å of the sum of their covalent radii for a pair of B or P with B, Si, P or Ge), and their means are over the atoms. The mean bond length averages each kind of bond's median. In the list of neighbours alone, the pairs of Zr with any metal are instead counted up to the first minimum in each pair's radial distribution function, pooled over our metallic glasses: 4.04 Å for Mo–Zr and 4.18 Å for Zr–Zr. Those minima are broad, and cutoffs that were 0.1 Å shorter would lower the count around Zr by 2%. The longest of those pairs needn't touch. The solid-angle shells leave out a large atom's furthest neighbours, so the mean coordination number is under this list's average of 12.4, and the mean bond length is shorter than it would be over this list's pairs. Counts up to those minima weren't in the check against measurements. The formation energy is from the elements' crystals and molecules, whose runs had their own cutoff and k-meshes, with no correction.", "check_against_measurements": {"summary": "Against measurements on amorphous metals, this method's mean error, and its root-mean-square error in a change, were: density 3% high and 9% (31 cases); Young's modulus 9% low and 17% (58 cases, and 2 with no value). Over amorphous materials of all sorts, they were 1% high and 2% for 50 bond lengths, and 1% high and 13% for 53 coordination numbers. No formation energy or thermal conductivity was compared. Magnetisations were compared almost only for alloys rich in Fe, Co and Ni. The spins start parallel, so a dilute alloy can keep a moment here and really be no ferromagnet, as Co₄₅Y₅₅ did, with 0.12 T.", "properties": {"density": {"bar": "missed, with an error in a change of 9%, against a bar of 5.5% and 80% for predicting no change", "least_change_taken_as_resolved": "10%"}, "Young's modulus": {"bar": "missed, with an error in a change of 17% (20% among films), against a bar of 11% and 81% for predicting no change", "least_change_taken_as_resolved": "22%"}}}, "density_g_per_cm3": {"mean": 8.6, "standard_error": 0.016, "cells": 6}, "youngs_modulus_gpa": null, "mean_coordination": {"mean": 11.897, "standard_error": 0.046, "cells": 6}, "mean_bond_length_angstrom": {"mean": 2.727, "standard_error": 0.005, "cells": 6}, "formation_energy_ev_per_atom": {"mean": -0.015, "standard_error": 0.01, "cells": 6}, "reuss_lower_bound_on_youngs_modulus_gpa": null, "neighbours": {"B": {"B": {"number": 0.568, "median_distance_angstrom": 1.819}, "Mo": {"number": 6.71, "median_distance_angstrom": 2.358}, "Zr": {"number": 1.241, "median_distance_angstrom": 2.608}}, "Mo": {"B": {"number": 2.876, "median_distance_angstrom": 2.358}, "Mo": {"number": 8.624, "median_distance_angstrom": 2.889}, "Zr": {"number": 1.847, "median_distance_angstrom": 3.125}}, "Zr": {"B": {"number": 3.35, "median_distance_angstrom": 2.608}, "Mo": {"number": 11.633, "median_distance_angstrom": 3.125}, "Zr": {"number": 1.867, "median_distance_angstrom": 3.397}}}, "notes_on_the_results": {"why_null": "Values of youngs_modulus_gpa and reuss_lower_bound_on_youngs_modulus_gpa that aren't known to be sound are left out."}, "run_times": ["melt and quench on the learned potential PET-MAD-S 1.6 (with VASP's single points, to correct its pressure), 6 runs (97 to 103 atoms): 6,320 to 6,790 s each on 4 vCPUs (AMD EPYC).", "r²SCAN relaxation in VASP, 6 runs (97 to 103 atoms): 1,210 to 5,740 s each on 16 vCPUs (AMD EPYC, Intel Xeon).", "r²SCAN elastic constants in VASP, 6 runs (97 to 103 atoms): 1,507 to 2,314 s each on 16 vCPUs (AMD EPYC, Intel Xeon)."]}